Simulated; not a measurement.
{"formula": "BaPF", "space_group": "Cmcm", "property": "band gap", "method": {"name": "HSE06, without phonons or spin–orbit coupling", "program": "dft", "known_error": "In our tests HSE06 closed several narrow gaps, of up to 0.3 eV, and an optical one of 0.75 eV. A zero can also be false where the real crystal has a lower symmetry."}, "notes": ["The calculation keeps the crystal's symmetry, so it could miss a gap that needs orbitals or charges to order, or atoms to pair."], "structure": {"cell": {"a": 4.421, "b": 14.928, "c": 4.079}, "sites": [["Ba", "4c", 0, 0.146, 0.25], ["P", "4c", 0, 0.465, 0.25], ["F", "4c", 0, 0.744, 0.25]], "relaxed_in": "r²SCAN", "starting_structure": "a calculated one from the Alexandria database"}, "values": {"band_gap_eV": 0.0}, "ground_state": {"method": "r²SCAN", "program": "dft", "energy_above_hull_meV_per_atom": 25, "band_gap_eV": 0.0, "magnetic_order": "none"}, "run_times": {"this_property": ["HSE06 single point with band energies (6 atoms, 140 k-points, bands at 9 k-points): 20 s on 16 vCPUs (AMD EPYC)."]}}